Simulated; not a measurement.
{"property": "formation energy and charge levels of a defect in a 2D semiconductor or insulator", "host": "monolayer ZrS₂ (1T)", "formula": "ZrS2", "defect": "Cr on a site of Zr beside a vacancy on a site of S", "symbol": "Cr_Zr–v_S", "series": ["Atoms on a site of Zr, beside a vacancy on a site of S, in monolayer ZrS₂, with what is put in changing", "Monolayers with Cr on the site of a cation beside a vacancy on the site of an anion, with the host changing"], "method": "Plane-wave PAW DFT in our DFT code, on a free-standing monolayer that repeats only in its plane, with no symmetry and no vibrations. r²SCAN+rVV10 made 83 rough relaxations in a cell of 36 sites at one k-point, from different sites, remade bonds, random moves and net spins, and from the lowest neutral shapes among 120 relaxations in a learned potential. The search had no starts from the learned potential PET-MAD. In 3,051 other cases its starts gave a neutral form over 0.1 eV (4% of a typical gap) below the other first starts' in 1.0%, and such a form of another defect in 2.4%. That test covered only neutral states. r²SCAN+rVV10 relaxed the lowest few at each charge in the main cell of 108 sites at Γ, and HSE06, which has no dispersion here, relaxed the lowest few of those, and each charge's shape at the next. r²SCAN+rVV10 also tried HSE06's lowest. rev-vdW-DF2 relaxed only r²SCAN+rVV10's lowest, or failing that HSE06's. Each of these three functionals has its own lattice, which is held. Forces were brought under 0.025 eV/Å. The charges from −2 to +2 were tried. The screened hybrid is a single point on HSE06's structure. It is r²SCAN with a share of exact exchange that follows the sheet's calculated screening, from 9% at short range to 100% at long range. Spin–orbit coupling is only in the values that name it, which are single points with any moment along the normal. Each listed charge's lowest state in the main cell was tested by our DFT code's search for lower electronic states. A charged cell is corrected to a lone defect by our own form of the dielectric-slab correction (after Komsa and others, Phys. Rev. X 4, 031044), with r²SCAN+rVV10's static polarisabilities and the far atoms' potentials.", "lab_check_and_known_error": "This kind missed its lab check for levels, sites and ionisation energies, and passed it for the type of doping. The levels were measured by tunnelling in Mo and W dichalcogenides on substrates, while these sheets are free, and are themselves uncertain by 0.1 to 0.35 eV. With spin–orbit shifts added, HSE06's one-electron levels missed 21 measured depths by 0.30 eV on average (14% of the gap, against a mark of 10%), mostly by being shallower, and ordered 87% of clearly different pairs rightly. Its charge transition levels missed 12 by 0.29 eV (15%), the screened hybrid's by 0.27 (14%), and both ordered only 55% rightly. HSE06 had the measured type of doping in 24 of 26 cases, and the site, shape or spin in 10 of 14, some of them measured on thicker crystals, and two hosts' ionisation energies missed by 3% on average. Before doubtful measurements were set aside those were 25 of 29, 10 of 15 and, for three hosts, 6%. No formation energy was checked against a measurement. In r²SCAN+rVV10, and mostly in Mo and W dichalcogenides, a cell about twice as large moved formation energies and levels by 0.02 eV on average (under 1% of the mean energy or gap), though a shallow carrier's can move by 0.2. In that functional VASP repeated 49 formation energies to 0.02 eV on average (0.7% of their mean size), and 99 levels to under 0.01 eV (0.3% of the gap). In 59 cases from across this kind, a search with three times the starts found an HSE06 state that was over 0.1 eV lower (4% of a typical gap) at 10 of 195 charges, by up to 0.85 eV, though at none in a Mo or W dichalcogenide.", "definitions": "A defect counts as named while its guests stay near their sites and no other atom leaves its own by most of a bond. Other defects of the same atoms, such as swaps, weren't searched in full. Charge transition levels are thermodynamic, between the lowest shapes and spins found at each charge, and include the weakly screened energy of charging a sheet in vacuum. Of the band gaps, only the screened hybrid's and G₀W₀'s have that energy too, so a level just beyond another method's edge (a negative depth) can be inside a free sheet's gap. The screened hybrid's depths can be a few tenths of an eV too large, as its gap is mostly wider than G₀W₀'s and lacks spin–orbit coupling. A substrate or a dielectric would narrow the gap, and make donors and acceptors shallower. A carrier spreads over the cell if its mean weight on the outer half of the atoms is over 60% of that on all. A charge that is only such a carrier isn't counted, and a method that doesn't hold a charge has no value for its levels. A defect that is positive at mid-gap acts as a donor, and one that is negative as an acceptor, while a neutral one may still be a deep trap. There two charges are given where a level lies within 0.1 eV, and a neutral defect's spread carrier counts as given up. The screening length is 2π times the in-plane polarisability. One-electron levels are Kohn–Sham eigenvalues above that method's valence band, aligned by the far atoms with no charge correction. They're among the ten bands on either side of the last filled one, less those that spread over the cell. Without spin or spin–orbit coupling each holds two electrons. HSE06's solid reservoirs have r²SCAN+rVV10's cells, which are scaled to its own minimum unless they hold layers, chains or molecules. In a limit that is rich in one of the host's elements, the monolayer sets the other's, and no further compound is considered. A method in which the monolayer is unstable against its elements has no such limits. Heights count from the bent sheet, and nearest atoms are in Å from the defect's middle, with z along the normal. Moments are Hirshfeld's. A small v is a vacancy.", "notes": ["The functionals differ over magnetic metals, and HSE06 suits them least, so formation energies from metallic Cr are less sure, though the levels don't rest on that. In HSE06, r²SCAN+rVV10 and rev-vdW-DF2 that metal has 3.2, 2.4 and 0.7 μB, and a cohesion of 2.8, 3.7 and 4.3 eV an atom.", "At the charge -1, r²SCAN+rVV10 didn't hold a further electron at the defect.", "In r²SCAN+rVV10 the level to the charge -2 lies well inside the conduction band, and isn't listed.", "In the screened hybrid the charge +2 isn't listed as stable, since it's the lowest only at Fermi levels where the perfect sheet itself traps carriers, or within 0.05 eV of those."], "host_values": {"lattice_constants_Å": {"HSE06": [3.678], "r²SCAN+rVV10": [3.678], "rev-vdW-DF2": [3.664]}, "bonds_in_HSE06_Å": {"Zr–S": [2.56]}, "band_gap_eV": {"HSE06": 2.05, "screened hybrid": 2.86, "r²SCAN+rVV10": 1.54, "rev-vdW-DF2": 1.14, "r²SCAN+rVV10 with spin–orbit coupling": 1.49, "G₀W₀ from r²SCAN, on HSE06's structure": 2.77}, "valence_band_from_the_vacuum_eV": {"HSE06": -7.11, "screened hybrid": -7.51, "r²SCAN+rVV10": -6.8, "rev-vdW-DF2": -6.59, "r²SCAN+rVV10 with spin–orbit coupling": -6.76}, "static_screening_length_in_r²SCAN+rVV10_Å": 122.3, "carriers_trapped_by_the_perfect_sheet": {"about": "In the same cells and methods, the sheet with no defect was searched for a pair of holes or of electrons that traps itself, from joined atoms and broken bonds, and in HSE06 for a single carrier, from a few distortions. A positive depth means that they are lower trapped than in the band, and a negative one that the state is metastable. No barrier to trapping was calculated, and none of this was checked against a measurement.", "states": [{"carriers": "two holes", "structure_in_HSE06": "Of the host's atoms, these have drawn together: S–S from 3.68 to 2.08 Å. Of the host's atoms, these have drawn apart: S–Zr from 2.56 to 3.67 Å (×2). The sheet bends by 0.3 Å across the cell.", "transition": "(+2/0)", "above_the_valence_band_eV": {"HSE06": -0.04, "screened hybrid": 0.24, "r²SCAN+rVV10": -0.44}}]}, "formation_energy_eV_per_formula_unit": {"HSE06": -5.29, "r²SCAN+rVV10": -5.19, "rev-vdW-DF2": -4.7}}, "formation_energy_when_neutral_eV": {"from bcc Cr, hcp Zr and α-S": {"HSE06": 4.77, "r²SCAN+rVV10": 5.26, "rev-vdW-DF2": 5.3}, "on the two limits": "They are lower bounds, since a guest's own compounds with the host's elements may form first, which can raise them by several eV.", "Zr-rich, with Cr from bcc Cr": {"HSE06": 2.12, "r²SCAN+rVV10": 2.67, "rev-vdW-DF2": 2.95}, "S-rich, with Cr from bcc Cr": {"HSE06": -0.53, "r²SCAN+rVV10": 0.07, "rev-vdW-DF2": 0.6}}, "energy_to_part_it_into_its_two_neutral_defects_eV": {"HSE06": 2.75, "r²SCAN+rVV10": 1.97, "rev-vdW-DF2": 1.4}, "charge_with_the_Fermi_level_at_mid_gap": {"HSE06": "+1", "screened hybrid": "+1", "r²SCAN+rVV10": "+1", "rev-vdW-DF2": "+1"}, "charges_stable_within_the_gap": {"HSE06": [1, 0], "screened hybrid": [1, 0]}, "charge_transition_levels": [{"transition": "(+2/+1)", "from_the_vacuum_eV": {"HSE06": -7.46, "screened hybrid": -7.38, "r²SCAN+rVV10": -7.11, "rev-vdW-DF2": -6.79, "r²SCAN+rVV10 with spin–orbit coupling": -7.11}, "above_the_valence_band_eV": {"HSE06": -0.36, "screened hybrid": 0.13, "r²SCAN+rVV10": -0.31, "rev-vdW-DF2": -0.19, "r²SCAN+rVV10 with spin–orbit coupling": -0.35}, "below_the_conduction_band_eV": {"HSE06": 2.41, "screened hybrid": 2.73, "r²SCAN+rVV10": 1.84, "rev-vdW-DF2": 1.33, "r²SCAN+rVV10 with spin–orbit coupling": 1.84}, "notes_on_the_results": {"caution": ["In HSE06 and the screened hybrid the perfect sheet's own level for trapped holes is deeper than this one or within 0.2 eV of it, so in this step the defect holds them little better, if at all."]}}, {"transition": "(+1/0)", "from_the_vacuum_eV": {"HSE06": -5.85, "screened hybrid": -5.77, "r²SCAN+rVV10": -5.67, "rev-vdW-DF2": -5.71, "r²SCAN+rVV10 with spin–orbit coupling": -5.67}, "above_the_valence_band_eV": {"HSE06": 1.25, "screened hybrid": 1.73, "r²SCAN+rVV10": 1.13, "rev-vdW-DF2": 0.88, "r²SCAN+rVV10 with spin–orbit coupling": 1.09}, "below_the_conduction_band_eV": {"HSE06": 0.8, "screened hybrid": 1.12, "r²SCAN+rVV10": 0.4, "rev-vdW-DF2": 0.25, "r²SCAN+rVV10 with spin–orbit coupling": 0.4}}], "agreement_of_the_methods": "HSE06, r²SCAN+rVV10 and rev-vdW-DF2 agree on the sign of the formation energy from the elements, and span 0.53 eV, or 10% of the largest. HSE06, screened hybrid, r²SCAN+rVV10 and rev-vdW-DF2 agree on its charge at mid-gap. From the vacuum, the 4 functionals' (+2/+1) levels span 0.67 eV, or 33% of HSE06's gap. From the vacuum, the 4 functionals' (+1/0) levels span 0.18 eV, or 9% of HSE06's gap.", "states": [{"charge": 2, "method": "HSE06", "net_spin_μB": 2, "structure": "One Cr lies 0.23 Å along the normal and 0.40 Å sideways from a site of Zr, with 5 S at 2.17, 2.28, 2.32, 2.39 and 2.42 Å and 4 Zr at 3.42, 3.44, 3.65 and 3.71 Å. A site of S is empty, and around it Zr–Zr is 4.16 Å, against 3.68 Å in the perfect sheet. The two sites are 2.56 Å apart. The sheet bends by 0.2 Å across the cell.", "largest_moments_μB": ["Cr 2.39", "S -0.14", "S -0.10", "S -0.08"], "Bader_charges_e": ["Cr +1.44"], "one_electron_levels_in_the_gap_eV": {"HSE06": ["0.92: up, empty, 49% on S, 41% on Cr, 10% on Zr", "1.84: up, empty, 43% on S, 37% on Cr, 20% on Zr"], "r²SCAN+rVV10 with spin–orbit coupling": ["0.40: empty", "1.27: empty"]}, "charge_correction_eV": 1.74, "nearest_atoms": ["Cr -0.02 -1.26 -0.29", "S 0.04 -3.06 -1.51", "S 1.59 0.13 -1.21", "S -1.62 -1.79 1.23", "S 1.64 -1.91 1.30", "S -1.64 0.10 -1.47", "Zr 2.10 2.46 -0.33", "Zr -2.06 2.42 -0.51", "Zr -1.87 -4.11 0.05", "Zr 1.90 -4.10 0.08", "S -1.83 4.29 1.16", "S -3.55 1.32 1.19", "S 3.60 1.34 1.36", "S 1.83 4.35 1.26", "Zr 3.65 -0.88 0.06", "Zr -3.64 -0.85 -0.19", "S 0.06 3.32 -1.58"]}, {"charge": 1, "method": "HSE06", "net_spin_μB": 3, "structure": "One Cr lies 0.13 Å along the normal and 0.28 Å sideways from a site of Zr, with 5 S at 2.31 and 2.41 (×4) Å and 4 Zr at 3.44 (×2) and 3.60 (×2) Å. A site of S is empty, and around it Zr–Zr is 4.18 Å, against 3.68 Å in the perfect sheet. The two sites are 2.56 Å apart. The sheet bends by 0.2 Å across the cell.", "largest_moments_μB": ["Cr 2.93"], "Bader_charges_e": ["Cr +1.40"], "one_electron_levels_in_the_gap_eV": {"HSE06": ["2.02: up, empty, 46% on Zr, 37% on S, 18% on Cr"], "r²SCAN+rVV10 with spin–orbit coupling": ["0.04: filled", "1.42: empty"]}, "charge_correction_eV": 0.44, "nearest_atoms": ["Cr 0.00 -1.20 -0.20", "S 0.00 -3.11 -1.49", "S 1.66 0.08 -1.37", "S -1.66 0.08 -1.38", "S 1.70 -1.95 1.33", "S -1.70 -1.95 1.32", "Zr 2.09 2.38 -0.44", "Zr -2.09 2.38 -0.44", "Zr -1.83 -4.11 0.01", "Zr 1.83 -4.11 0.02", "S -1.83 4.26 1.21", "S 1.83 4.26 1.21", "S 3.58 1.30 1.28", "S -3.58 1.29 1.27", "Zr 3.59 -0.93 -0.03", "Zr -3.59 -0.93 -0.05", "S 0.00 3.27 -1.58"]}, {"charge": 0, "method": "HSE06", "net_spin_μB": 4, "structure": "One Cr lies 0.10 Å along the normal and 0.20 Å sideways from a site of Zr, with 5 S at 2.45 (×2), 2.48 (×2) and 2.58 Å and 4 Zr at 3.43 (×2) and 3.56 (×2) Å. A site of S is empty, and around it Zr–Zr is 4.17 Å, against 3.68 Å in the perfect sheet. The two sites are 2.56 Å apart. The sheet bends by 0.2 Å across the cell.", "largest_moments_μB": ["Cr 3.62", "S 0.05"], "Bader_charges_e": ["Cr +1.21"], "one_electron_levels_in_the_gap_eV": {"HSE06": ["0.74: up, filled, 48% on Cr, 43% on S, 9% on Zr"], "r²SCAN+rVV10 with spin–orbit coupling": ["0.06: filled", "0.32 (×2): filled", "1.12: filled"]}, "nearest_atoms": ["Cr 0.00 -1.16 -0.24", "S 1.76 -2.03 1.28", "S -1.76 -2.03 1.28", "S -1.72 0.08 -1.48", "S 1.71 0.08 -1.49", "S 0.00 -3.30 -1.70", "Zr -2.09 2.32 -0.47", "Zr 2.09 2.32 -0.47", "Zr 1.77 -4.10 -0.17", "Zr -1.77 -4.10 -0.17", "Zr 3.55 -0.97 -0.09", "Zr -3.55 -0.97 -0.08", "S -1.83 4.20 1.23", "S 1.83 4.20 1.22", "S -3.58 1.25 1.25", "S 3.58 1.25 1.24", "S 0.00 3.26 -1.59"]}], "lowest_neutral_shapes_of_the_search": [{"method": "r²SCAN+rVV10, roughly, in the small cell", "above_the_lowest_eV": 0.0, "net_spin_μB": 4, "structure": "One Cr lies 0.07 Å along the normal and 0.24 Å sideways from a site of Zr, with 5 S at 2.44 (×2), 2.46 (×2) and 2.50 Å and 4 Zr at 3.41 (×2) and 3.56 (×2) Å. A site of S is empty, and around it Zr–Zr is 4.14 Å, against 3.68 Å in the perfect sheet. The two sites are 2.56 Å apart."}, {"method": "r²SCAN+rVV10, roughly, in the small cell", "above_the_lowest_eV": 1.95, "net_spin_μB": 0, "structure": "One Cr lies 0.11 Å along the normal and 0.50 Å sideways from a site of Zr, with 5 S at 2.30, 2.34 (×2) and 2.40 (×2) Å and 4 Zr at 3.13, 3.16 and 3.62 (×2) Å. Around a taken site of Zr, S–S has closed from 3.68 to 3.15 Å. A site of S is empty, and around it Zr–Zr is 4.13 Å, against 3.68 Å in the perfect sheet. The two sites are 2.56 Å apart."}], "run_times": ["r²SCAN+rVV10 single point in our DFT code (36 atoms): 11 s on 4 vCPUs (AMD EPYC).", "r²SCAN+rVV10 rough relaxations of the search, up to eight in turn, in our DFT code, 18 runs (35 atoms): 62 to 1,080 s each on 4 vCPUs (AMD EPYC 9755).", "relaxations with a learned potential, and not DFT (35 atoms): 5 s on one shared H100.", "r²SCAN+rVV10 single point in our DFT code, 5 runs (107 to 108 atoms): 29 to 150 s each on 16 vCPUs (AMD EPYC, AMD EPYC 9755).", "r²SCAN+rVV10 relaxation in our DFT code, 8 runs (107 atoms): 148 to 510 s each on 16 vCPUs (AMD EPYC 9755).", "HSE06 single point in our DFT code (108 atoms): 15 s on one H200.", "HSE06 relaxation in our DFT code, 9 runs (107 atoms): 15 to 53 s each on one H100.", "HSE06 search for a lower electronic state in our DFT code, 3 runs (107 atoms): 34 to 64 s each on one H100.", "r²SCAN+rVV10 search for a lower electronic state in our DFT code, 3 runs (107 atoms): 360 to 570 s each on 16 vCPUs (AMD EPYC 9755).", "screened hybrid single point in our DFT code (108 atoms): 24 s on one H100.", "screened hybrid single point with a search for a lower electronic state in our DFT code, 3 runs (107 atoms): 73 to 102 s each on one H100.", "rev-vdW-DF2 single point in our DFT code (108 atoms): 21 s on 16 vCPUs (AMD EPYC).", "rev-vdW-DF2 relaxation with a search for a lower electronic state in our DFT code, 3 runs (107 atoms): 252 to 336 s each on 16 vCPUs (AMD EPYC 9755).", "r²SCAN+rVV10 spin–orbit single point in our DFT code (108 atoms): 16 s on one H200.", "r²SCAN+rVV10 spin–orbit single point with a search for a lower electronic state in our DFT code, 3 runs (107 atoms): 25 to 40 s each on one H100."]}